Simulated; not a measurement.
{"formula": "SrMgO2", "space_group": "Pnma", "property": "Seebeck coefficient against doping and temperature", "of": {"carriers": "electrons"}, "method": {"name": "Boltzmann equation at a constant relaxation time, on r²SCAN's bands with spin–orbit coupling", "program": "The DFT code and BoltzTraP2 26.3.1", "known_error": "In our only tests with gaps over 1 eV in r²SCAN, on three oxides and TiCoSb, whose gaps reach 2.2 eV, it fell short of all 14 measured coefficients, typically by a third. Our checks add no k-points between the lines that a note describes, so a value can occasionally be off by several times what they show, above all where many bands cross near an edge, as in a supercell."}, "notes": ["Each mass is that of one parabolic band with as many electrons and the same conductivity or Seebeck coefficient.", "The values without an axis are for grains of all orientations side by side.", "While one sign of carrier conducts, the coefficient depends on how the relaxation time changes with energy, and not on its length. The second set of values has scattering in proportion to the density of states, which in doped crystals missed measurements by more, nearly always falling short, and sometimes had the wrong sign.", "Doping only moves the Fermi level in the static crystal's bands, which is crude at 10²¹ per cm³. Phonon drag and polarons are left out, and whether the crystal can be so doped or so heated isn't calculated.", "The remaining notes are on the crystal's structure and ground state.", "The gap in r²SCAN is typically 20 to 30% too narrow, by our tests."], "caution": "Some of these results are doubtful; see the notes after them.", "values": {"net_doping_per_cm3": [1e+18, 1e+19, 1e+20, 1e+21], "seebeck_coefficient_microvolt_per_K": {"300 K": [-371, -184, -54, null], "600 K": [-462, -267, -103, null], "900 K": [-517, -321, -145, null]}, "seebeck_coefficient_with_scattering_by_density_of_states_microvolt_per_K": {"300 K": [-326, -144, -32, null], "600 K": [-413, -220, -65, null], "900 K": [-463, -267, -92, null]}, "seebeck_coefficient_by_axis_microvolt_per_K": {"a": {"300 K": [-372, -184, -55, null], "600 K": [-462, -268, -104, null], "900 K": [-517, -321, -145, null]}, "b": {"300 K": [-372, -184, -55, null], "600 K": [-463, -268, -105, null], "900 K": [-521, -325, -151, null]}, "c": {"300 K": [-370, -183, -53, null], "600 K": [-460, -266, -100, null], "900 K": [-513, -316, -138, null]}}, "conductivity_over_relaxation_time_1e18_per_ohm_m_s": {"300 K": [0.072, 0.71, 6.6, null], "600 K": [0.069, 0.69, 6.5, null], "900 K": [0.066, 0.66, 6.2, null]}, "conductivity_over_relaxation_time_by_axis_1e18_per_ohm_m_s": {"a": {"300 K": [0.076, 0.76, 7.1, null], "600 K": [0.074, 0.73, 7.0, null], "900 K": [0.071, 0.71, 6.7, null]}, "b": {"300 K": [0.072, 0.71, 6.7, null], "600 K": [0.07, 0.69, 6.6, null], "900 K": [0.067, 0.67, 6.4, null]}, "c": {"300 K": [0.066, 0.66, 6.0, null], "600 K": [0.063, 0.63, 5.8, null], "900 K": [0.06, 0.59, 5.5, null]}}, "fermi_level_above_the_conduction_band_bottom_eV": {"300 K": [-0.04, 0.03, 0.19, null], "600 K": [-0.15, -0.02, 0.18, null], "900 K": [-0.27, -0.09, 0.16, null]}, "conductivity_mass_in_electron_masses": {"300 K": [0.39, 0.4, 0.43, null], "600 K": [0.41, 0.41, 0.44, null], "900 K": [0.43, 0.43, 0.45, null]}, "seebeck_mass_in_electron_masses": {"300 K": [0.39, 0.39, 0.4, null], "600 K": [0.39, 0.39, 0.4, null], "900 K": [0.4, 0.4, 0.42, null]}, "highest_power_factor_over_relaxation_time_1e10_W_per_m_K2_s": {"300 K": 2.6, "600 K": 7.1, "900 K": 13}, "doping_at_that_power_factor_per_cm3": {"300 K": 2e+19, "600 K": 6e+19, "900 K": 5e+20}, "seebeck_coefficient_at_that_power_factor_microvolt_per_K": {"300 K": -130, "600 K": -135, "900 K": -72}, "with_a_coefficient_of_at_least_100_microvolt_per_K": {"highest_power_factor_over_relaxation_time_1e10_W_per_m_K2_s": {"900 K": 13}, "doping_at_that_power_factor_per_cm3": {"900 K": 1e+20}, "seebeck_coefficient_at_that_power_factor_microvolt_per_K": {"900 K": -122}}, "gap_of_these_bands_eV": 4.38}, "structure": {"cell": {"a": 5.828, "b": 3.35, "c": 11.313}, "sites": [["Sr", "4c", 0.1723, 0.25, 0.1309], ["Mg", "4c", 0.3152, 0.25, 0.8685], ["O", "4c", 0.0712, 0.25, 0.7435], ["O", "4c", 0.25, 0.25, 0.4585]], "relaxed_in": "r²SCAN", "starting_structure": "a calculated one from the Open Quantum Materials Database"}, "ground_state": {"method": "r²SCAN", "program": "dft", "energy_above_hull_meV_per_atom": 104, "magnetic_order": "none"}, "notes_on_the_results": {"notes": ["The bands have a gap of 4.38 eV, against a gap of 4.38 eV without spin–orbit coupling.", "Within 0.3 eV of their bottom, the conduction bands have minima at Γ (one valley).", "The sums count the calculated bands' states within 1.2 eV of the band edges, with BoltzTraP2's limit on the Fermi function's argument (fd._FD_XMAX) set to 60. For the second set, our script finds the mean squared velocity at each energy in bins of 0.005 meV, on up to eight randomly shifted k-meshes.", "BoltzTraP2 interpolated the bands from 648 k-points that symmetry leaves distinct, and misses further points near the edges by about 1 meV. The crystal's lattice planes lie up to 11.3 Å apart, so each k-point near a band edge was put on a line of 16 across the zone, at right angles to those planes. As a check, the sums were repeated with lines of half as many, and with a Fourier series that is smoother from one line to the next, each time with other random shifts. That changes the given tables of Seebeck coefficients and conductivities by 1% or less, with a coefficient's size taken as at least 86 μV/K and at most 500.", "A null Seebeck coefficient at one doping is where the Fermi level would lie over 0.5 eV beyond the gap, which wasn't calculated.", "The highest power factor is sought among the dopings of 10¹⁷ to 10²¹ per cm³ that give the coefficient the carriers' own sign, and leave the Fermi level within 0.5 eV of the gap. At 900 K its coefficient is under 100 μV/K in size, so the carriers' own conduction of heat would leave a poor thermoelectric.", "The remaining notes are on the crystal's structure and ground state.", "Started from a learned potential's guess instead, DFT relaxes the crystal into another form, with space group Pnma and 13.22 Å³ per atom, which is 17 meV per atom lower, and which the energy above the hull doesn't count."]}, "run_times": {"this_property": ["r²SCAN+SOC single point with band energies, 3 runs (16 atoms, 48 k-points): from 10 s (bands at 29 k-points) to 27 s (bands at 99 k-points) on 16 vCPUs (AMD EPYC), summing to 51 s.", "r²SCAN+SOC single point with band energies, 3 runs (16 atoms, 48 k-points): from 38 s to 72 s (both of those: bands at 170 k-points) on 16 vCPUs, summing to 2.5 min.", "BoltzTraP2, band interpolation and Boltzmann transport, 3 runs (16 atoms, 20 bands): from 20 s (354 irreducible k-points) to 46 s (648 irreducible k-points) on 4 vCPUs (AMD EPYC), summing to 1.8 min.", "BoltzTraP2, band interpolation and search for valleys (16 atoms, 20 bands, 145 irreducible k-points): 2 s on 4 vCPUs (Intel Xeon).", "Together these used 61 vCPU-minutes."]}}